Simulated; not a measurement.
{"material": "amorphous SiO₂/largely crystalline HfO₂ with an oxide layer of W, at 3.6×10¹⁴ cations/cm²", "family": "thinner and thicker dipole layers between amorphous silica and largely crystalline hafnia", "design": {"dopant": "W", "codopant": null, "share": 50, "cations": 4}, "added_cations_1e14_per_cm2": {"W": 3.63}, "method": "Learned potentials made this structure. NEP89 quenched the two films, and PET-MAD relaxed them, and then, with every mass set to 25 u, melted the middle of the stack at 5000 K, held it at 3200 K for 4.5 ps, cooled it to 1400 K in 9 ps and then to 100 K, and relaxed it. r²SCAN at 500 eV (PAW, Γ point, dipole correction) then relaxed it for up to 12 steps, towards 0.12 eV/Å. Atoms tagged 0 stayed where the potentials put them, and those tagged 2 moved as one body. The undoped stacks' and crystalline oxides' values were calculated beforehand in the DFT code, with the same PAW files. A threshold shift is the vacuum step of a blank, which is the same stack with a layer of HfO₂, less this stack's. The blank's layer has as many cations as this one. What HSE06 adds to the blank is taken from a blank with eight. No cell was tested for whether bonds still join the silica to the hafnia.", "check_against_measurements": "At this dose the method failed its check. With La, Al and Y, mean shifts from the blank were 0.165 V off, where predicting no shift gives 0.166, though the three came out in the measured order. From the stack with no layer, which wasn't the check's zero, they were 0.05 V off. The measured values were interpolated or scaled from other doses, and the other elements and quantities are unchecked at this one. No measured shift was compared for W.", "limits": "There is no silicon channel, gate metal or fixed charge, and the layer was put at the interface by hand. The potentials have no explicit long-range electrostatics. PET-MAD's energies favour large dipoles more than r²SCAN's do, so it probably exaggerates differences between layers. The slab's free faces can set its gap. The melt's height is fixed by an assumed volume for each oxide, which the added thickness mostly repeats.", "note": "This is one small glass. Its step scatters from glass to glass by 0.6 to 1.2 V, depending on the layer, so only the mean of many is a prediction. A state's shares are as the DFT code divides it among the atoms, and another division would give other shares.", "zero_of_the_shifts": "The blank only adds HfO₂ to HfO₂, which should shift nothing, yet its vacuum step lies 0.21 ± 0.05 V from that of the stack with no layer, for an unknown cause. So the zero of these shifts is unsure by about that much, and those from the blank were mostly more negative than the measured ones. This layer's mean shift is negative from the blank and positive from the stack with no layer, so the calculation doesn't show which way it moves a threshold.", "threshold_shift_of_all_cells_V": {"mean": -0.189, "standard_error": 0.075, "cells": 126, "mean_from_the_stack_with_no_layer": 0.023}, "r2SCAN": {"vacuum_step_hafnia_less_silica_eV": -2.897, "slab_gap_eV": 2.733, "highest_filled_state_shares": {"O": 0.96, "Si": 0.03, "Hf": 0.01, "W": 0.0}, "lowest_empty_state_shares": {"O": 0.37, "Si": 0.0, "Hf": 0.07, "W": 0.55}, "threshold_shift_V": 1.814, "largest_force_left_eV_per_angstrom": 0.105, "dopants": {"W": {"effective_coordination_number": 4.28, "oxygen_bond_angstrom": 1.833, "share_of_its_oxygens_on_Si": 0.06, "share_of_its_oxygens_on_Hf": 0.83}}, "Si_O_Si_bridges": 45, "oxygens_on_one_Si": 6, "O_O_bonds": 0}, "structure_from_the_learned_potentials": {"cell_angstrom": [10.5, 10.5, 29.0], "elements": "O O Si Si Si Si O Si O O O Si O O O O O O O O Si Si Si Si O O O O O O O Si O O O O O O Si O Si O O O Si Si Si Si O O Si Si Si O O O Si O O O O O O Si Si Si O O O O O O Hf O O O Hf O Hf O O Hf Hf O Hf O O O O Hf O Hf Hf O O O O O O O O O O O O O O O O Hf O O Hf Hf O Hf O O O O Hf Hf Hf O Hf Hf Hf Hf O O O O O O Hf O O O O Hf Hf O O Hf O W O O W O O O O O O O W O O W", "tags": "0100001111100111010100100100001000100110110110111110111110110001001100001121112222212221222111221122212121111112122221121212122112112221121121211111111111111111", "positions_angstrom": [[1.488, 1.186, 7.118], [3.638, 1.154, 10.379], [5.208, 3.607, 6.462], [2.001, 6.512, 8.683], [0.108, 1.765, 7.812], [2.524, 10.424, 6.892], [0.022, 3.648, 11.426], [8.355, 0.856, 12.412], [4.56, 1.542, 12.774], [4.734, 2.972, 15.817], [8.09, 2.38, 11.89], [10.142, 4.735, 8.112], [2.964, 9.984, 8.41], [9.681, 8.363, 10.07], [4.746, 9.365, 10.157], [10.197, 1.327, 16.27], [0.076, 7.246, 5.318], [5.046, 0.404, 15.053], [6.92, 10.474, 6.33], [5.402, 9.563, 12.688], [5.449, 0.636, 6.664], [6.545, 5.991, 6.603], [5.526, 8.616, 11.366], [3.738, 6.014, 6.327], [5.057, 3.62, 8.078], [6.704, 3.8, 10.052], [7.717, 6.801, 5.847], [5.443, 2.107, 5.985], [2.614, 6.814, 5.494], [1.752, 9.341, 5.96], [1.836, 7.329, 10.1], [5.653, 4.68, 9.141], [9.348, 0.839, 7.303], [1.266, 7.563, 7.686], [7.032, 8.288, 10.787], [9.539, 5.99, 7.291], [3.376, 6.123, 7.912], [2.21, 0.332, 12.736], [9.663, 4.945, 11.014], [9.103, 8.836, 6.433], [4.785, 1.436, 16.288], [0.66, 2.222, 9.259], [10.342, 3.314, 7.332], [0.38, 0.887, 11.132], [7.241, 3.74, 11.593], [9.23, 7.217, 6.247], [3.19, 1.388, 11.935], [5.54, 0.438, 13.508], [4.474, 5.103, 10.159], [9.246, 4.693, 9.456], [0.842, 2.411, 10.845], [4.172, 0.146, 9.289], [0.642, 10.424, 12.396], [8.285, 4.959, 11.826], [10.44, 6.29, 11.438], [0.726, 8.832, 12.064], [0.436, 7.727, 10.907], [7.96, 9.428, 8.527], [2.266, 2.689, 11.614], [8.267, 10.465, 11.047], [6.523, 4.466, 6.036], [3.907, 4.44, 5.899], [3.986, 0.092, 6.144], [8.237, 9.139, 10.107], [1.427, 7.761, 6.07], [8.323, 10.082, 7.101], [5.999, 4.107, 12.551], [4.946, 7.23, 11.925], [5.176, 6.732, 6.136], [1.083, 5.178, 8.723], [6.45, 5.825, 8.254], [5.37, 0.556, 8.284], [9.576, 0.806, 18.214], [2.86, 2.633, 19.784], [7.534, 4.225, 21.86], [7.139, 0.703, 13.483], [6.594, 9.584, 18.474], [0.024, 7.508, 17.731], [7.534, 8.006, 23.238], [0.539, 6.759, 21.657], [4.034, 4.231, 21.869], [5.785, 5.341, 22.143], [4.032, 8.009, 23.244], [1.818, 7.715, 19.456], [5.784, 0.097, 22.151], [0.534, 4.23, 21.869], [9.284, 1.46, 23.631], [7.753, 0.595, 19.142], [2.283, 1.465, 23.639], [4.034, 2.761, 23.262], [5.784, 1.462, 23.629], [1.773, 5.994, 17.99], [7.37, 6.361, 19.458], [8.407, 6.08, 17.458], [2.284, 9.157, 23.675], [2.284, 3.909, 23.682], [0.232, 4.377, 18.154], [10.069, 9.945, 19.636], [9.28, 3.905, 23.68], [0.537, 9.484, 21.859], [4.027, 1.512, 21.676], [6.02, 5.744, 17.743], [2.283, 6.714, 23.622], [5.459, 10.376, 20.025], [7.533, 1.507, 21.674], [8.785, 9.735, 17.024], [2.11, 4.984, 20.007], [5.678, 5.338, 20.168], [8.309, 2.538, 17.601], [3.261, 4.467, 15.487], [9.145, 4.259, 15.714], [4.022, 6.76, 21.658], [10.35, 7.972, 19.814], [0.536, 8.007, 23.244], [5.786, 9.153, 23.67], [2.284, 0.103, 22.156], [7.534, 9.48, 21.852], [4.424, 8.939, 17.845], [3.735, 6.615, 18.506], [4.032, 9.484, 21.859], [4.071, 4.339, 19.413], [0.534, 2.76, 23.263], [4.045, 1.108, 19.167], [9.285, 6.71, 23.611], [0.916, 3.095, 19.754], [9.284, 5.341, 22.143], [2.284, 5.347, 22.148], [3.757, 8.414, 19.754], [5.403, 2.736, 19.472], [5.787, 3.907, 23.681], [4.432, 6.499, 15.74], [2.754, 10.241, 19.935], [5.782, 6.713, 23.609], [0.536, 1.512, 21.676], [7.534, 2.758, 23.259], [5.841, 7.872, 19.487], [1.018, 1.633, 18.291], [9.283, 9.15, 23.669], [1.864, 5.833, 16.102], [7.438, 2.512, 19.672], [9.286, 0.097, 22.152], [7.789, 4.364, 19.013], [7.532, 6.754, 21.655], [4.551, 5.348, 12.126], [9.748, 0.362, 13.198], [9.012, 4.257, 17.405], [1.939, 2.875, 15.307], [9.172, 7.615, 15.212], [8.889, 7.91, 16.854], [9.351, 6.112, 20.11], [3.17, 4.348, 17.658], [9.526, 2.404, 19.836], [3.348, 4.922, 13.581], [3.333, 1.271, 17.18], [1.819, 10.486, 15.459], [6.738, 8.145, 16.809], [5.126, 7.157, 17.201], [8.254, 8.192, 18.979], [5.667, 0.844, 17.544], [1.492, 1.436, 16.292]]}, "structure_after_r2SCAN": {"cell_angstrom": [10.5, 10.5, 29.0], "elements": "O O Si Si Si Si O Si O O O Si O O O O O O O O Si Si Si Si O O O O O O O Si O O O O O O Si O Si O O O Si Si Si Si O O Si Si Si O O O Si O O O O O O Si Si Si O O O O O O Hf O O O Hf O Hf O O Hf Hf O Hf O O O O Hf O Hf Hf O O O O O O O O O O O O O O O O Hf O O Hf Hf O Hf O O O O Hf Hf Hf O Hf Hf Hf Hf O O O O O O Hf O O O O Hf Hf O O Hf O W O O W O O O O O O O W O O W", "tags": "0100001111100111010100100100001000100110110110111110111110110001001100001121112222212221222111221122212121111112122221121212122112112221121121211111111111111111", "positions_angstrom": [[1.488, 1.186, 7.118], [3.668, 1.153, 10.394], [5.208, 3.607, 6.462], [2.001, 6.512, 8.683], [0.108, 1.765, 7.812], [2.524, 10.424, 6.892], [-0.013, 3.575, 11.454], [8.33, 0.815, 12.407], [4.534, 1.489, 12.797], [4.724, 2.791, 15.801], [8.024, 2.322, 11.861], [10.142, 4.735, 8.112], [2.964, 9.984, 8.41], [9.651, 8.288, 10.069], [4.722, 9.335, 10.133], [10.175, 1.081, 16.214], [0.076, 7.246, 5.318], [5.004, 0.233, 15.002], [6.92, 10.474, 6.33], [5.425, 9.514, 12.629], [5.449, 0.636, 6.664], [6.545, 5.991, 6.603], [5.507, 8.561, 11.314], [3.738, 6.014, 6.327], [5.057, 3.62, 8.078], [6.71, 3.813, 10.05], [7.717, 6.801, 5.847], [5.443, 2.107, 5.985], [2.614, 6.814, 5.494], [1.752, 9.341, 5.96], [1.822, 7.317, 10.106], [5.653, 4.68, 9.141], [9.348, 0.839, 7.303], [1.266, 7.563, 7.686], [7.002, 8.219, 10.73], [9.539, 5.99, 7.291], [3.376, 6.123, 7.912], [2.189, 0.269, 12.718], [9.662, 4.894, 11.031], [9.103, 8.836, 6.433], [4.758, 1.248, 16.239], [0.648, 2.219, 9.263], [10.342, 3.314, 7.332], [0.381, 0.812, 11.083], [7.226, 3.72, 11.591], [9.23, 7.217, 6.247], [3.173, 1.337, 11.936], [5.532, 0.367, 13.47], [4.456, 5.075, 10.155], [9.258, 4.682, 9.469], [0.818, 2.356, 10.846], [4.172, 0.146, 9.289], [0.619, 10.372, 12.367], [8.292, 4.908, 11.86], [10.458, 6.229, 11.453], [0.672, 8.779, 12.074], [0.413, 7.674, 10.906], [7.96, 9.428, 8.527], [2.234, 2.628, 11.632], [8.247, 10.386, 11.072], [6.523, 4.466, 6.036], [3.907, 4.44, 5.899], [3.986, 0.092, 6.144], [8.221, 9.084, 10.092], [1.427, 7.761, 6.07], [8.323, 10.082, 7.101], [5.974, 4.101, 12.54], [4.904, 7.19, 11.904], [5.176, 6.732, 6.136], [1.083, 5.178, 8.723], [6.45, 5.825, 8.254], [5.37, 0.556, 8.284], [9.527, 0.571, 18.147], [2.812, 2.399, 19.73], [7.498, 3.95, 21.753], [7.126, 0.663, 13.498], [6.567, 9.365, 18.366], [-0.031, 7.289, 17.641], [7.499, 7.731, 23.132], [0.504, 6.484, 21.55], [3.999, 3.956, 21.762], [5.75, 5.067, 22.036], [3.997, 7.734, 23.138], [1.77, 7.497, 19.354], [5.749, -0.178, 22.044], [0.499, 3.955, 21.762], [9.249, 1.185, 23.524], [7.699, 0.372, 19.07], [2.248, 1.19, 23.532], [3.999, 2.486, 23.156], [5.749, 1.187, 23.522], [1.718, 5.766, 17.884], [7.33, 6.113, 19.348], [8.365, 5.85, 17.339], [2.249, 8.882, 23.569], [2.249, 3.634, 23.575], [0.181, 4.127, 18.006], [9.982, 9.718, 19.598], [9.245, 3.63, 23.574], [0.502, 9.209, 21.752], [3.991, 1.237, 21.569], [5.989, 5.503, 17.637], [2.247, 6.44, 23.515], [5.405, 10.098, 19.931], [7.497, 1.232, 21.567], [8.685, 9.512, 16.977], [2.058, 4.756, 19.91], [5.644, 5.079, 20.068], [8.249, 2.287, 17.519], [3.197, 4.228, 15.383], [9.037, 3.996, 15.595], [3.987, 6.485, 21.552], [10.299, 7.737, 19.718], [0.501, 7.732, 23.137], [5.751, 8.878, 23.564], [2.249, -0.172, 22.05], [7.499, 9.205, 21.746], [4.377, 8.69, 17.74], [3.701, 6.359, 18.411], [3.997, 9.209, 21.752], [4.019, 4.105, 19.308], [0.499, 2.485, 23.156], [3.996, 0.872, 19.113], [9.25, 6.435, 23.504], [0.874, 2.869, 19.635], [9.249, 5.066, 22.036], [2.248, 5.072, 22.041], [3.726, 8.156, 19.647], [5.351, 2.491, 19.389], [5.752, 3.632, 23.575], [4.397, 6.246, 15.656], [2.708, 9.991, 19.852], [5.747, 6.438, 23.502], [0.501, 1.237, 21.569], [7.499, 2.483, 23.152], [5.806, 7.62, 19.36], [0.982, 1.371, 18.23], [9.248, 8.875, 23.562], [1.815, 5.611, 16.008], [7.386, 2.289, 19.582], [9.25, -0.178, 22.045], [7.731, 4.127, 18.891], [7.497, 6.479, 21.548], [4.51, 5.304, 12.102], [9.745, 0.357, 13.178], [8.944, 4.005, 17.285], [1.914, 2.603, 15.217], [9.165, 7.438, 15.124], [8.831, 7.685, 16.761], [9.318, 5.846, 20.004], [3.08, 4.098, 17.579], [9.484, 2.182, 19.75], [3.288, 4.73, 13.518], [3.301, 1.076, 17.126], [1.803, 10.219, 15.422], [6.703, 7.897, 16.713], [5.086, 6.916, 17.106], [8.229, 7.94, 18.908], [5.627, 0.607, 17.481], [1.473, 1.18, 16.233]]}, "run_times": ["melt and quench of 2 cells with the learned potential PET-MAD, 64 runs (160 atoms): 2,167 to 4,503 s each on 4 vCPUs (AMD EPYC, Intel Xeon).", "r²SCAN relaxation, 128 runs (160 atoms): 120 to 863 s each on 16 vCPUs (AMD EPYC, Intel Xeon).", "HSE06 single point, 4 runs (160 atoms): 440 to 1,287 s each on 16 vCPUs (AMD EPYC, Intel Xeon)."]}